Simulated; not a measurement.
{"formula": "Ni15SnGe4", "space_group": "P4/mmm", "property": "electric field gradients and quadrupole couplings", "method": {"name": "r²SCAN", "program": "our DFT code", "known_error": "In our tests on 74 crystals, none a known magnet or with a U, 83 quadrupole couplings lay typically 10% from the measured ones, but small ones can be far off, and in four salts with nearly degenerate d orbitals Fe's Mössbauer splittings were mostly 1.6 to 3 times too large."}, "notes": ["The gradients are for atoms at rest. Vzz is the tensor's principal value of largest size. A coupling is the size of eQVzz/h, for the isotope's tabulated quadrupole moment Q (Stone, IAEA, INDC(NDS)-0833, 2021). A site's number counts its element's sites in the structure's order.", "Spin–orbit coupling is left out, which can move the gradients at and beside Sn. In our tests it moved some heavy elements' by next to nothing, and Bi's in Bi₂Se₃ by over half.", "The gradients are those of the magnetic state, whose order, uneven filling of the orbitals or slight distortion can give a site a gradient or an asymmetry that the structure's symmetry forbids. Where it makes a site's atoms differ, the largest is given. An NQR line leaves out the hyperfine field of that order, which would split it."], "caution": "Some of these results are doubtful; see the notes after them.", "values": {"sites": {"Ni1": {"Vzz_1e21_V_per_m2": -4.0, "asymmetry": 0.0, "isotope": "61Ni", "quadrupole_coupling_size_MHz": 15.7, "highest_NQR_line_MHz": 7.83}, "Ni2": {"Vzz_1e21_V_per_m2": -4.8, "asymmetry": 0.0, "isotope": "61Ni", "quadrupole_coupling_size_MHz": 18.8, "highest_NQR_line_MHz": 9.4}, "Ni3": {"Vzz_1e21_V_per_m2": -5.04, "asymmetry": 0.0, "isotope": "61Ni", "quadrupole_coupling_size_MHz": 19.7, "highest_NQR_line_MHz": 9.87}, "Ni4": {"Vzz_1e21_V_per_m2": -4.84, "asymmetry": 0.0, "isotope": "61Ni", "quadrupole_coupling_size_MHz": 19.0, "highest_NQR_line_MHz": 9.49}, "Ni5": {"Vzz_1e21_V_per_m2": -4.59, "asymmetry": 0.02, "isotope": "61Ni", "quadrupole_coupling_size_MHz": 18.0, "highest_NQR_line_MHz": 8.99}, "Ni6": {"Vzz_1e21_V_per_m2": -4.88, "asymmetry": 0.02, "isotope": "61Ni", "quadrupole_coupling_size_MHz": 19.1, "highest_NQR_line_MHz": 9.56}, "Sn": {"Vzz_1e21_V_per_m2": 2.19, "asymmetry": 0.0}, "Ge1": {"Vzz_1e21_V_per_m2": -0.54, "asymmetry": 0.0, "Vzz_axis": "along c", "isotope": "73Ge", "quadrupole_coupling_size_MHz": 2.58, "highest_NQR_line_MHz": 0.43}, "Ge2": {"Vzz_1e21_V_per_m2": -0.17, "asymmetry": 0.0, "Vzz_axis": "along c", "isotope": "73Ge", "quadrupole_coupling_size_MHz": 0.825, "highest_NQR_line_MHz": 0.138}}}, "structure": {"cell": {"a": 3.57, "c": 17.775}, "sites": [["Ni", "1a", 0, 0, 0], ["Ni", "2e", 0, 0.5, 0.5], ["Ni", "2g", 0, 0, 0.2056], ["Ni", "2g", 0, 0, 0.4018], ["Ni", "4i", 0, 0.5, 0.108], ["Ni", "4i", 0, 0.5, 0.3036], ["Sn", "1c", 0.5, 0.5, 0], ["Ge", "2h", 0.5, 0.5, 0.205], ["Ge", "2h", 0.5, 0.5, 0.4017]], "relaxed_in": "r²SCAN", "starting_structure": "a calculated one from the Alexandria database"}, "ground_state": {"method": "r²SCAN", "program": "our DFT code", "energy_above_hull_meV_per_atom": 7, "magnetic_order": "ferromagnetic", "kind_of_order_is_decided_in_this_method": false}, "notes_on_the_results": {"notes": ["By Löwdin's projections, Ge1's p orbital along the axis of Vzz holds 1.04 electrons, and the two across it 1.04 each on average; Ge2's p orbital along the axis of Vzz holds 1.03 electrons, and the two across it 1.04 each on average. These counts move charge from anions to cations, so they compare only between sites with like neighbours, and to about 0.03 electron. In our tests an imbalance of under 0.2 electron followed the gradient poorly.", "The gradient at Ni1, Ni2, Ni3, Ni4, Ni5 and Ni6 is less sure than the known error says. In our repeats of gradients over 0.3 × 10²¹ V/m² that passed our other checks, our DFT code's and VASP's sizes differed by over a quarter at 17 of 48 sites of Ni and 12 of 44 of Ir, against 4% of all others.", "At Ni1, Ni2, Ni3, Ni4, Ni5, Ni6 and Sn, a coarser mesh of k-points may change the gradient by up to a quarter, or by 0.04 × 10²¹ V/m² where it is small.", "The remaining notes are on the crystal's structure and ground state.", "The magnetic order is undecided, since the lowest states are too close to rank with confidence. DFT often gives a metal weak moments that the real one lacks, so this one's may not be real."]}, "run_times": {"this_property": ["Our DFT code, r²SCAN single point with electric field gradients, 2 runs (20 atoms, spin-polarised): 3.0 min (392 k-points) and 7.0 min (900 k-points) on 16 vCPUs (Intel Xeon).", "Our DFT code, r²SCAN single point (20 atoms, 1,014 k-points, spin-polarised): 6.1 min on 16 vCPUs (Intel Xeon).", "Together these used 4.3 vCPU-hours."]}}